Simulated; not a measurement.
{"formula": "YMoB4", "space_group": "Pbam", "property": "point defect", "of": {"defect": "Mo vacancy"}, "method": {"name": "HSE06 supercell at one k-point, with the atoms held where r²SCAN left them after a search in PBEsol, and corrected for its size", "program": "VASP 6.6.1, with our DFT code for the band gap and the permittivities, and pydefect 0.10.1 for the correction"}, "notes": ["Charges from +4 to −4 were calculated, in a supercell of 96 atoms whose images lie 9.4 Å apart. There, at one mean-value k-point, away from Γ, VASP relaxed 22 defect structures with PBEsol, and then, with r²SCAN, the best at each charge that the defect held. A relaxation stops, often at its first step in the second functional, once it is predicted to gain under 4 meV more in the first or 8 meV in the second, and that gain is counted. One that runs out of steps may have up to 50 meV left. The size correction (after Kumagai and Oba) uses a static permittivity of 29 to 34 by axis, from our DFT code's perturbation theory with r²SCAN. That functional gives this crystal a direct gap of only 0.46 eV, so the permittivity is a rough one, from a coarse k-mesh that avoids the points of high symmetry.", "The remaining notes are on the crystal's structure and ground state.", "In an intermetallic compound, boride, carbide or silicide of a transition metal, the gap in r²SCAN can be too wide as well as too narrow."], "caution": "Some of these results are doubtful; see the notes after them.", "structure": {"cell": {"a": 6.024, "b": 11.638, "c": 3.623}, "sites": [["Y", "4g", 0.1272, 0.1496, 0], ["Mo", "4g", 0.1285, 0.417, 0], ["B", "4h", 0.0241, 0.6933, 0.5], ["B", "4h", 0.1138, 0.5473, 0.5], ["B", "4h", 0.1339, 0.9682, 0.5], ["B", "4h", 0.2141, 0.8142, 0.5]], "relaxed_in": "r²SCAN", "starting_structure": "a measured one from the Crystallography Open Database"}, "values": {"host_band_gap_eV": 0.53}, "ground_state": {"method": "r²SCAN", "program": "our DFT code", "energy_above_hull_meV_per_atom": 0, "magnetic_order": "none"}, "notes_on_the_results": {"notes": ["VASP then ran HSE06 on five of the defect's structures and on the perfect cell, with the atoms held. Those are the states that were stable in r²SCAN or might become so, and the hybrid hasn't tested any other charge. The valence-band top is the perfect cell's highest level, moved by r²SCAN's step from its k-point to the true top, and the gap of 0.5 eV is HSE06's by our DFT code.", "A carrier is widely spread in the hybrid. In so small a cell its exchange with itself and the size correction then make its level too deep, so that isn't settled. In our tests such acceptors came out 0.15 to 0.35 eV deeper than measured.", "A charge of +1 isn't counted, since its last carriers are probably the band's own, which only so small a cell holds near the defect.", "As the Fermi level rises through the gap, the defect's charge seems to go from +1 to 0, then −1, then −2. (+1/0) isn't settled, and came out 0.06 eV above the valence-band top and 0.47 eV below the conduction-band bottom. (0/−1) isn't settled, and came out 0.16 eV above the valence-band top and 0.37 eV below the conduction-band bottom. (−1/−2) isn't settled, and came out 0.44 eV above the valence-band top and 0.09 eV below the conduction-band bottom.", "Counting from the valence-band top, the study from r²SCAN's energies, in the same gap, has (0/−1) not settled; (−1/−2) at 0.11 eV.", "At a charge of 0, its 10 nearest B (at first 2.36 to 2.40 Å away) move by under 0.05 Å on average, and its nearest Mo (at first 2.47 Å away) moves about 0.1 Å inwards. At a charge of −1, with one unpaired electron, its 10 nearest B (at first 2.36 to 2.40 Å away) move by under 0.05 Å on average, and its nearest Mo (at first 2.47 Å away) moves about 0.1 Å inwards. At a charge of +1, with one unpaired electron and 41% of the atoms' spin on three Mo and one B, its 10 nearest B (at first 2.36 to 2.40 Å away) move by under 0.05 Å on average, and its nearest Mo (at first 2.47 Å away) moves about 0.1 Å inwards. At a charge of −2, its 10 nearest B (at first 2.36 to 2.40 Å away) move by under 0.05 Å on average, and its nearest Mo (at first 2.47 Å away) moves about 0.1 Å inwards.", "At a charge of +1 a carrier has a wide orbital, which in so small a cell gains up to 0.13 eV too much by exchange with itself, so it may be bound that much less.", "At a charge of −1 the host's own atoms have taken moments in the hybrid, which the runs without spin lack. That can make it far too stable, so these levels and energies can't be trusted. That near the conduction-band bottom, and at so high a charge, (−1/−2) may not lie in the gap at all, given the error of the correction for the cell's size.", "In r²SCAN another spin lay about as low at a charge of −2. The hybrid wasn't run with that spin, so such a charge may be more stable than it seems here."], "on_the_method": {"known_error": "This sort of defect wasn't checked systematically, but donors' levels deeper than 0.1 eV were 0.3 eV from measured ones on average, and anion vacancies' 0.5 eV."}}, "run_times": {"this_property": ["Our DFT code, r²SCAN single point (24 atoms, 32 k-points): 6 s on 4 vCPUs (AMD EPYC 9R45).", "Our DFT code, HSE06 single point with band energies (24 atoms, 64 k-points, bands at 6 k-points): 3.3 min on 16 vCPUs (Intel Xeon).", "Our DFT code, r²SCAN single point with band energies (24 atoms, 72 k-points, bands at 4 k-points): 10 s on 4 vCPUs (AMD EPYC).", "Our DFT code, r²SCAN DFPT permittivity and Born charges with their ground state (24 atoms, 30 k-points): 3.0 min on 16 vCPUs (Intel Xeon).", "Our DFT code, r²SCAN DFPT Γ-point phonons with their ground state (24 atoms, 30 k-points): 32 min on 16 vCPUs (Intel Xeon).", "pydefect, finite-size charge corrections, 36 runs: 2 to 4 s each on 4 vCPUs, summing to 99 s.", "Its runs, timed or not, include those on the perfect crystal, and the semilocal search for the defect's structures."]}}